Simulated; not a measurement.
{"formula": "CeMo3(BO3)4", "space_group": "R32", "property": "Bader charges", "method": {"name": "r²SCAN+U (U = 1 eV on Ce and 2.7 eV on Mo), with Bader's analysis of the density", "program": "our DFT code", "known_error": "In our tests on over 100 crystals, our DFT code's and VASP's mean charges of an element differed by 0.01 e in the median, and by about 0.3 e at most, in perchlorates, where our DFT code's match a calculation with all the electrons."}, "notes": ["A Bader charge is not an oxidation state: in a salt it's usually smaller, and in an alloy it also counts how the atoms share the space.", "Our own script averages the atoms' charges, and gives any maximum of the density on a bond between two like atoms of a non-metal or metalloid to those atoms.", "The remaining notes are on the crystal's structure and ground state.", "The gap in r²SCAN+U may be too narrow, but a U on Mo or W can also open a gap in a crystal that is really a metal.", "r²SCAN+U can choose the wrong magnetic order, or give one to a crystal that really has none."], "caution": "The crystal's structure or ground state is in some doubt; see the notes after the results.", "values": {"mean_charges_e": {"Ce": 2.26, "Mo": 2.06, "B": 2.42, "O": -1.51}, "mean_basin_volumes_Å3": {"Ce": 18.1, "Mo": 12.7, "B": 1.5, "O": 13.6}}, "structure": {"cell": {"a": 9.854, "c": 8.031}, "sites": [["Ce", "3a", 0, 0, 0], ["Mo", "9d", 0.5525, 0, 0], ["B", "3b", 0, 0, 0.5], ["B", "9e", 0.4448, 0, 0.5], ["O", "9e", 0.5853, 0, 0.5], ["O", "9e", 0.8606, 0, 0.5], ["O", "18f", 0.0229, 0.2141, 0.177]], "relaxed_in": "r²SCAN+U (U = 1 eV on Ce and 2.7 eV on Mo)", "starting_structure": "a calculated one from the Alexandria database"}, "ground_state": {"method": "r²SCAN+U", "program": "our DFT code", "energy_above_hull_meV_per_atom": 27, "magnetic_order": "antiferromagnetic"}, "notes_on_the_results": {"notes": ["The remaining notes are on the crystal's structure and ground state.", "A U works against bonds between atoms of Mo or W, and favours moments in their place. In this crystal, atoms of Mo or W have moments, and their polyhedra share edges or faces. Not all such neighbours really bond. But if these do, their moments, their couplings and the gap may be false, and a form with shorter bonds may be more stable. An oxide may also seem much more stable than it is: of 36 with such moments, the U lowered the energy above the hull in 28, and by over 100 meV per atom in 11."]}, "run_times": {"this_property": ["Our DFT code, r²SCAN+U single point with Bader charges (40 atoms, 96 k-points, spin-polarised): 2.3 min on 16 vCPUs (Intel Xeon)."]}}